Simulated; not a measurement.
{"material": "Ir(001) on LiNbO₃(11−20) (lithium niobate structure)", "family": "metal films on oxides and halides", "design": {"metal": "Ir(001)", "substrate": "LiNbO3(11-20)"}, "interface": "Ir(001) on LiNbO₃(11−20) (lithium niobate structure)", "metal_structure": "fcc", "model": "A clean film on a clean face, at 0 K. It is strained to a common cell with at least six of its atoms to a layer, and never to a smaller one or a multiple of that, even where the two lattices match, so it usually meets the face at many different sites. The work of adhesion is the work to part them, or twice the metal's surface energy if that is less. The contact angle follows from it by the Young–Dupré equation.", "method": "r²SCAN+rVV10 with PAW at 450 eV, in the DFT code. The learned potential PET-MAD searched for the face's reconstruction and the film's placing, and DFT relaxed the lowest that it found, with the ceramic's lower half held and the film's outer layers rigid. There is no dipole correction. Each material's crystal and surface energy, and an insulator's band edges, were calculated once beforehand, and aren't among this design's timed runs.", "check_against_measurements": {"summary": "The work of adhesion was compared with published wetting, mostly read at second hand (Harding 1970, Ogino 1973, Li 1992, Gladkikh 2015, and others). Nearly all is of liquid drops, whose works were divided by 0.78, the median ratio of the liquids' measured tensions to the calculated surface energies. On 46 pairs, changes were 0.73 J/m² off, against 0.84 for predicting none, but changes of substrate alone were no better than predicting none, and Fe, Co and Ni on silica came out about 1 J/m² too low. So the least change is supported only for a change of metal. A single contact angle, fitted to all pairs, does better, at 0.60. Pairs that reacted in the laboratory were left out, though some are allowed here, such as Ti on MgO. The angle was not scored, and the height and the barrier are unchecked. Three pairs that were found later, on Y₂O₃ and BaTiO₃, were missed by 0.4 to 0.6 J/m², and leave those figures nearly as they are. Only 16 of the listed crystals were compared, so the rest are unchecked, as are films of Sb, Bi and compounds.", "properties": {"work of adhesion": {"bar": "missed, with an error in a change of 0.73 J/m² where at most 0.45 was allowed, and 73% of signs right where 80% were needed", "least_change_taken_as_resolved": "0.8 J/m²"}}, "failed": {"a work of adhesion's change between two substrates": "an error in a change of 0.68 J/m², against a bar of 0.45 and 0.60 for predicting no change"}}, "warnings": ["There is no Hubbard U, and no spin unless the metal is a magnet, so electrons that pass to the oxide's cations are poorly described."], "work_of_adhesion_J_per_m2": 1.62, "work_to_part_J_per_m2": 1.62, "work_to_part_before_sides_relax_J_per_m2": 3.07, "work_to_part_by_PET_MAD_J_per_m2": 0.9, "given_back_as_sides_relax_J_per_m2": {"film": 0.14, "ceramic": 1.32}, "contact_angle_degrees": 123, "metal_surface_energy_J_per_m2": 3.55, "ceramic_surface_energy_mean_of_both_faces_J_per_m2": 1.41, "first_layer_above_highest_ceramic_atom_angstrom": 1.51, "first_layer_to_nearest_ceramic_atom": {"Ir–O": {"least_angstrom": 2.0, "mean_angstrom": 2.3, "film_atoms": 11, "film_atoms_near_the_least": 8, "near_means_within_angstrom": 0.35}, "Ir–Li": {"least_angstrom": 2.8, "mean_angstrom": 3.29, "film_atoms": 11, "film_atoms_near_the_least": 4, "near_means_within_angstrom": 0.35}, "Ir–Nb": {"least_angstrom": 2.7, "mean_angstrom": 3.12, "film_atoms": 11, "film_atoms_near_the_least": 6, "near_means_within_angstrom": 0.35}}, "in_the_top_angstrom_of_a_cell_of_the_bare_face": "3 O, 2 Li and 2 Nb", "area_angstrom2": 81.8, "film_principal_strains": [0.0375, -0.0254], "angle_as_laid_between_film_shortest_in_plane_bond_and_face_shortest_repeat_degrees": 14.9, "k_mesh": [3, 3, 1], "electron_barrier_with_HSE06_edges_eV": 1.35, "ceramic_HSE06_gap_on_its_mesh_eV": 5.07, "barrier_range_over_the_middle_atoms_eV": 1.13, "barrier_definition": "The bulk's HSE06 conduction edge, lined up on the electrostatic potential at the slab's middle atoms, less the slab's r²SCAN+rVV10 Fermi level. The range is the span of those atoms' line-ups. That span is between single sites of a thin, relaxed slab, and isn't the mean's error. In 173 test designs the innermost atoms alone moved the mean by at most about 0.25 eV.", "bulk_HSE06_and_r2SCAN_edges_seconds_on_16_CPUs": 8, "crystals": ["LiNbO₃ is indexed in R3c, with a = 5.114 Å, c = 13.845 Å, as DFT relaxed it. It started from the Crystallography Open Database's entry 2101175, which PET-MAD relaxed first."], "structure_relaxed_by_PET_MAD": {"cell_angstrom": [[-6.98, 5.455, 0.0], [-8.01, -5.455, 0.0], [0.0, 0.0, 27.918]], "elements": ["O", "O", "O", "O", "O", "O", "Li", "Li", "Li", "Li", "Nb", "Nb", "Nb", "Nb", "O", "O", "O", "O", "O", "O", "O", "O", "O", "O", "O", "O", "Li", "Li", "Li", "Li", "Nb", "Nb", "Nb", "Nb", "O", "O", "O", "O", "O", "O", "O", "O", "O", "O", "O", "O", "Li", "Li", "Li", "Li", "Nb", "Nb", "Nb", "Nb", "O", "O", "O", "O", "O", "O", "O", "O", "O", "O", "O", "O", "Li", "Li", "Li", "Li", "Nb", "Nb", "Nb", "Nb", "O", "O", "O", "O", "O", "O", "Ir", "Ir", "Ir", "Ir", "Ir", "Ir", "Ir", "Ir", "Ir", "Ir", "Ir", "Ir", "Ir", "Ir", "Ir", "Ir", "Ir", "Ir", "Ir", "Ir", "Ir", "Ir", "Ir", "Ir", "Ir", "Ir", "Ir", "Ir", "Ir", "Ir", "Ir", "Ir", "Ir", "Ir", "Ir", "Ir", "Ir", "Ir", "Ir", "Ir", "Ir", "Ir", "Ir", "Ir"], "positions_angstrom": [[-4.633, 1.416, 5.5], [-12.128, 1.416, 5.5], [-9.131, -0.36, 5.59], [-1.636, -0.36, 5.59], [-6.816, 3.083, 5.725], [-7.332, -2.372, 5.725], [-7.357, 0.466, 6.167], [-7.872, -4.988, 6.167], [-3.502, 0.106, 6.216], [-10.997, 0.106, 6.216], [-9.098, -1.906, 6.498], [-8.583, 3.549, 6.498], [-5.017, 2.871, 6.416], [-5.532, -2.584, 6.416], [-11.084, -1.994, 6.51], [-3.589, -1.994, 6.51], [-13.32, -0.501, 7.259], [-5.825, -0.501, 7.259], [-8.891, -3.874, 7.388], [-8.376, 1.581, 7.388], [-8.597, -1.205, 8.132], [-8.082, 4.25, 8.132], [-5.418, 2.232, 8.112], [-5.934, -3.222, 8.112], [-3.365, 0.577, 8.302], [-10.86, 0.577, 8.302], [-3.597, 2.664, 9.195], [-4.112, -2.791, 9.195], [-7.146, 2.773, 9.07], [-7.661, -2.682, 9.07], [-5.379, 0.254, 8.887], [-12.874, 0.254, 8.887], [-1.577, 0.672, 8.903], [-9.072, 0.672, 8.903], [-7.087, 0.601, 9.646], [-7.602, -4.854, 9.646], [-9.742, -3.182, 9.888], [-9.227, 2.273, 9.888], [-12.328, -1.161, 9.973], [-4.833, -1.161, 9.973], [-4.628, 1.606, 10.566], [-12.114, 1.6, 10.569], [-9.5, -0.443, 10.665], [-2.007, -0.437, 10.673], [-6.845, 3.334, 10.946], [-7.362, -2.136, 10.944], [-7.23, 0.2, 11.53], [-14.86, 0.244, 11.538], [-3.855, 0.084, 11.495], [-11.364, 0.014, 11.465], [-9.361, -2.121, 11.542], [-8.808, 3.362, 11.541], [-5.099, 3.062, 11.634], [-5.601, -2.347, 11.592], [-11.131, -2.068, 12.176], [-3.568, -2.235, 12.147], [-13.247, -0.406, 12.5], [-5.594, -0.489, 12.494], [-8.899, -3.828, 12.623], [-8.263, 1.564, 12.607], [-8.64, -1.263, 13.2], [-8.184, 4.289, 13.266], [-5.481, 2.208, 13.26], [-5.917, -3.169, 13.276], [-3.328, 0.773, 13.265], [-10.792, 0.643, 13.627], [-11.548, -2.706, 13.945], [-10.906, 2.564, 13.9], [-7.154, 2.817, 14.09], [-7.674, -2.695, 14.024], [-5.053, 0.248, 14.259], [-12.801, 0.403, 14.191], [-1.637, 0.52, 14.073], [-8.943, 0.439, 13.98], [-6.939, 0.032, 14.685], [-7.69, -4.681, 14.741], [-10.132, -3.092, 15.131], [-8.725, 2.027, 15.191], [-12.398, -1.315, 14.788], [-4.124, -1.32, 14.728], [-18.808, -1.333, 16.712], [-16.115, -2.273, 16.729], [-13.477, -3.328, 16.772], [-17.913, 1.113, 16.516], [-22.302, -2.784, 16.85], [-19.774, -3.79, 16.755], [-17.152, -4.824, 16.684], [-21.512, -0.278, 16.636], [-15.253, 0.175, 16.632], [-20.618, -6.29, 16.708], [-24.862, -1.799, 16.679], [-19.579, 0.426, 18.558], [-16.99, -0.552, 18.521], [-14.392, -1.531, 18.561], [-11.73, -2.557, 18.63], [-23.215, -1.035, 18.601], [-20.566, -2.01, 18.608], [-17.96, -3.006, 18.602], [-15.264, -4.027, 18.615], [-24.087, -3.551, 18.612], [-21.434, -4.554, 18.623], [-18.83, -5.538, 18.552], [-18.778, -1.299, 20.501], [-16.147, -2.291, 20.501], [-13.515, -3.282, 20.501], [-17.863, 1.18, 20.501], [-22.326, -2.787, 20.501], [-19.694, -3.778, 20.501], [-17.062, -4.77, 20.501], [-21.41, -0.307, 20.501], [-15.231, 0.189, 20.501], [-20.61, -6.258, 20.501], [-24.958, -1.795, 20.501], [-19.637, 0.436, 22.418], [-17.005, -0.555, 22.418], [-14.373, -1.547, 22.418], [-11.741, -2.539, 22.418], [-23.184, -1.051, 22.418], [-20.552, -2.043, 22.418], [-17.92, -3.035, 22.418], [-15.288, -4.026, 22.418], [-24.099, -3.53, 22.418], [-21.468, -4.522, 22.418], [-18.836, -5.514, 22.418]]}, "structure_relaxed_by_DFT": {"cell_angstrom": [[-6.98, 5.455, 0.0], [-8.01, -5.455, 0.0], [0.0, 0.0, 27.918]], "elements": ["O", "O", "O", "O", "O", "O", "Li", "Li", "Li", "Li", "Nb", "Nb", "Nb", "Nb", "O", "O", "O", "O", "O", "O", "O", "O", "O", "O", "O", "O", "Li", "Li", "Li", "Li", "Nb", "Nb", "Nb", "Nb", "O", "O", "O", "O", "O", "O", "O", "O", "O", "O", "O", "O", "Li", "Li", "Li", "Li", "Nb", "Nb", "Nb", "Nb", "O", "O", "O", "O", "O", "O", "O", "O", "O", "O", "O", "O", "Li", "Li", "Li", "Li", "Nb", "Nb", "Nb", "Nb", "O", "O", "O", "O", "O", "O", "Ir", "Ir", "Ir", "Ir", "Ir", "Ir", "Ir", "Ir", "Ir", "Ir", "Ir", "Ir", "Ir", "Ir", "Ir", "Ir", "Ir", "Ir", "Ir", "Ir", "Ir", "Ir", "Ir", "Ir", "Ir", "Ir", "Ir", "Ir", "Ir", "Ir", "Ir", "Ir", "Ir", "Ir", "Ir", "Ir", "Ir", "Ir", "Ir", "Ir", "Ir", "Ir", "Ir", "Ir"], "positions_angstrom": [[-4.633, 1.416, 5.5], [-12.128, 1.416, 5.5], [-9.131, -0.36, 5.59], [-1.636, -0.36, 5.59], [-6.816, 3.083, 5.725], [-7.332, -2.372, 5.725], [-7.357, 0.466, 6.167], [-7.872, -4.988, 6.167], [-3.502, 0.106, 6.216], [-10.997, 0.106, 6.216], [-9.098, -1.906, 6.498], [-8.583, 3.549, 6.498], [-5.017, 2.871, 6.416], [-5.532, -2.584, 6.416], [-11.084, -1.994, 6.51], [-3.589, -1.994, 6.51], [-13.32, -0.501, 7.259], [-5.825, -0.501, 7.259], [-8.891, -3.874, 7.388], [-8.376, 1.581, 7.388], [-8.597, -1.205, 8.132], [-8.082, 4.25, 8.132], [-5.418, 2.232, 8.112], [-5.934, -3.222, 8.112], [-3.365, 0.577, 8.302], [-10.86, 0.577, 8.302], [-3.597, 2.664, 9.195], [-4.112, -2.791, 9.195], [-7.146, 2.773, 9.07], [-7.661, -2.682, 9.07], [-5.379, 0.254, 8.887], [-12.874, 0.254, 8.887], [-1.577, 0.672, 8.903], [-9.072, 0.672, 8.903], [-7.087, 0.601, 9.646], [-7.602, -4.854, 9.646], [-9.742, -3.182, 9.888], [-9.227, 2.273, 9.888], [-12.328, -1.161, 9.973], [-4.833, -1.161, 9.973], [-4.633, 1.603, 10.54], [-12.119, 1.603, 10.542], [-9.503, -0.443, 10.638], [-2.006, -0.44, 10.648], [-6.844, 3.319, 10.926], [-7.371, -2.155, 10.919], [-7.169, 0.268, 11.554], [-14.834, 0.279, 11.561], [-3.864, 0.099, 11.507], [-11.358, 0.056, 11.486], [-9.358, -2.118, 11.543], [-8.801, 3.37, 11.56], [-5.103, 3.066, 11.633], [-5.612, -2.328, 11.595], [-11.136, -2.084, 12.166], [-3.562, -2.264, 12.132], [-13.235, -0.427, 12.48], [-5.587, -0.512, 12.468], [-8.908, -3.822, 12.603], [-8.277, 1.57, 12.593], [-8.635, -1.266, 13.163], [-8.164, 4.306, 13.236], [-5.505, 2.155, 13.217], [-5.928, -3.202, 13.241], [-3.327, 0.765, 13.269], [-10.794, 0.587, 13.633], [-11.548, -2.715, 13.946], [-10.896, 2.527, 13.902], [-7.109, 2.864, 14.093], [-7.671, -2.689, 13.981], [-5.039, 0.262, 14.305], [-12.782, 0.395, 14.191], [-1.633, 0.544, 14.082], [-8.913, 0.43, 13.978], [-6.947, -0.031, 14.647], [-7.678, -4.626, 14.719], [-10.106, -3.088, 15.083], [-8.725, 2.043, 15.148], [-12.529, -1.378, 14.747], [-4.133, -1.336, 14.657], [-18.822, -1.318, 16.646], [-16.132, -2.247, 16.676], [-13.489, -3.314, 16.704], [-17.931, 1.14, 16.514], [-22.304, -2.771, 16.781], [-19.762, -3.789, 16.721], [-17.156, -4.797, 16.655], [-21.494, -0.275, 16.63], [-15.255, 0.169, 16.602], [-20.594, -6.264, 16.663], [-24.876, -1.786, 16.642], [-19.607, 0.439, 18.492], [-17.02, -0.55, 18.479], [-14.405, -1.537, 18.507], [-11.75, -2.55, 18.553], [-23.227, -1.039, 18.535], [-20.575, -2.014, 18.533], [-17.978, -3.0, 18.534], [-15.266, -4.02, 18.541], [-24.103, -3.542, 18.538], [-21.451, -4.543, 18.549], [-18.847, -5.533, 18.498], [-18.791, -1.294, 20.44], [-16.159, -2.286, 20.44], [-13.528, -3.278, 20.44], [-17.876, 1.185, 20.44], [-22.338, -2.782, 20.44], [-19.707, -3.774, 20.44], [-17.075, -4.766, 20.44], [-21.423, -0.303, 20.44], [-15.244, 0.193, 20.44], [-20.622, -6.253, 20.44], [-24.97, -1.79, 20.44], [-19.649, 0.441, 22.357], [-17.018, -0.551, 22.357], [-14.386, -1.542, 22.357], [-11.754, -2.534, 22.357], [-23.197, -1.046, 22.357], [-20.565, -2.038, 22.357], [-17.933, -3.03, 22.357], [-15.301, -4.022, 22.357], [-24.112, -3.526, 22.357], [-21.48, -4.518, 22.357], [-18.848, -5.509, 22.357]]}, "run_times": ["search of a film's placings with PET-MAD (124 atoms): 155 s on 16 vCPUs (AMD EPYC).", "r²SCAN+rVV10 relaxation of a slab, 5 runs (44 to 124 atoms): 46 to 838 s each on 16 vCPUs (AMD EPYC, Intel Xeon).", "r²SCAN+rVV10 levels of a slab (124 atoms): 67 s on 16 vCPUs (AMD EPYC)."]}